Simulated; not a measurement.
{"formula": "SrCu2Te2", "space_group": "P-3m1", "property": "electric field gradients and quadrupole couplings", "method": {"name": "r²SCAN+rVV10", "program": "dft", "known_error": "In our tests on 74 crystals, 83 quadrupole couplings of various elements lay typically 10% from the measured ones, and within 25% four times in five, though small ones can be far off."}, "notes": ["The gradients are for atoms at rest. Vzz is the tensor's principal value of largest size. A coupling is the size of eQVzz/h, for the isotope's tabulated quadrupole moment Q (Stone, IAEA, INDC(NDS)-0833, 2021).", "Spin–orbit coupling is left out, which can move the gradients at and beside Te. In our tests it moved some heavy elements' by next to nothing, and Bi's in Bi₂Se₃ by over half.", "The remaining notes are on the crystal's structure and ground state.", "r²SCAN+rVV10 puts Cu's and Ag's filled d levels too high, so such a compound's gap is typically 0.6 to 1.1 eV too narrow, and can close.", "With spin–orbit coupling a gap in r²SCAN+rVV10 is usually too narrow, so it needn't be nearer the real one than the gap without."], "caution": "The crystal's structure or ground state is in some doubt; see the notes after the results.", "structure": {"cell": {"a": 4.41, "c": 7.433}, "sites": [["Sr", "1a", 0, 0, 0], ["Cu", "2d", "1/3", "2/3", 0.3614], ["Te", "2d", "1/3", "2/3", 0.7246]], "relaxed_in": "r²SCAN+rVV10", "starting_structure": "a calculated one from the Alexandria database"}, "values": {"sites": {"Sr": {"Vzz_1e21_V_per_m2": -0.65, "asymmetry": 0.0, "isotope": "87Sr", "quadrupole_coupling_size_MHz": 4.82, "highest_NQR_line_MHz": 0.804}, "Cu": {"Vzz_1e21_V_per_m2": 1.23, "asymmetry": 0.0, "Vzz_axis": "along c (towards a neighbouring Te)", "isotope": "63Cu", "quadrupole_coupling_size_MHz": 6.53, "highest_NQR_line_MHz": 3.26}, "Te": {"Vzz_1e21_V_per_m2": -5.04, "asymmetry": 0.0}}}, "ground_state": {"method": "r²SCAN+rVV10", "program": "dft", "energy_above_hull_meV_per_atom": 98, "magnetic_order": "none"}, "notes_on_the_results": {"notes": ["By Löwdin's projections, Cu's d orbitals hold 9.86 electrons, and dxy + dx²−y² − (dxz + dyz)/2 − dz² is 0.00, with z along the axis of Vzz. These counts move charge from anions to cations, so they compare only between sites with like neighbours, and to about 0.03 electron. A positive imbalance makes Vzz more positive, but uneven p orbitals, which aren't counted, often outweigh it.", "The remaining notes are on the crystal's structure and ground state.", "Another structure of this formula, one built by analogy in space group Pnma, lies 39 meV per atom below the crystal."]}, "run_times": {"this_property": ["r²SCAN+rVV10 single point with electric field gradients (5 atoms, 375 k-points): 10 s on 4 vCPUs (AMD EPYC).", "r²SCAN+rVV10 single point (5 atoms, 375 k-points): 11 s on 4 vCPUs (AMD EPYC).", "Together these used 84 vCPU-seconds."]}}